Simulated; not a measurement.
{"series": "CH3C(C)C(C)CH3* → CH3C(C)C(C)CH2* + H*, on the clean faces of conductors", "what_changes": "the face", "about": "These values are gathered from the members' own records, and the series may have further members that aren't given here. A pair of members is compared in the methods that have both. The methods disagree on it if two put it in opposite orders, each by more than any stated margin, and it's otherwise too close to tell if one is within that margin. Signs are counted likewise. A percentage is null where the mean size is within the margin. Agreement between methods doesn't show that they're right.", "quantities": [{"quantity": "the reaction's energy, in eV", "methods_and_checks": ["Plane-wave PAW DFT. rev-vdW-DF2 made the structures and vibrations, from starts that learned potentials proposed, and r²SCAN+rVV10, optB88-vdW and RPBE are single points on those structures. optB88-vdW is close kin to rev-vdW-DF2, so their agreement shows little, and RPBE has no dispersion, so it binds large fragments too weakly. A star marks what is adsorbed. Each fragment is alone in its cell on a clean face, where a film that grows is crowded and rough. Energies are electronic, with no zero-point energy unless they say so. Against 9 binding energies of H, O and small molecules on Ru, Rh and Ir, derived from measurements, the mean absolute error was 0.33 eV (29% of the mean size) in rev-vdW-DF2, 0.49 (43%) in r²SCAN+rVV10, 0.33 (29%) in optB88-vdW and 0.29 (25%) in RPBE. In rev-vdW-DF2, all of them were too strong. RPBE's error is mostly that of NH₃ and two alkanes, which it binds too weakly or not at all. In rev-vdW-DF2, 7 differences between them of over 0.2 eV (0.61 on average) were 25% off, and 100% had the right sign. So rev-vdW-DF2 missed our pass mark (0.2 eV and 25%, with differences under 50% off and 85% right in sign). Trends between faces are barely tested. No measured case had a halogen, a precursor or a large ligand, or was on Mo or a compound."], "members": [{"member": "Ru(0001)", "rev-vdW-DF2": -0.09, "r²SCAN+rVV10": -0.2, "optB88-vdW": 0.01, "RPBE": 0.14}, {"member": "Ru(10-11)", "rev-vdW-DF2": 0.09, "r²SCAN+rVV10": 0.02, "optB88-vdW": 0.19, "RPBE": 0.35}, {"member": "RuAl(110)", "rev-vdW-DF2": 0.17, "r²SCAN+rVV10": 0.01, "optB88-vdW": 0.33, "RPBE": 0.46}], "agreement": {"margin": 0.05, "all methods but RPBE": {"on_each_member's_sign": {"agree": 0, "disagree": 0, "too_close_to_tell": 3}, "on_each_pair's_order": {"agree": 2, "disagree": 0, "too_close_to_tell": 1}}, "all methods": {"on_each_member's_sign": {"agree": 0, "disagree": 1, "too_close_to_tell": 2}, "on_each_pair's_order": {"agree": 2, "disagree": 0, "too_close_to_tell": 1}}, "r²SCAN+rVV10 against rev-vdW-DF2": {"on_each_member's_sign": {"agree": 1, "disagree": 0, "too_close_to_tell": 2}, "on_each_pair's_order": {"agree": 2, "disagree": 0, "too_close_to_tell": 1}, "mean_difference": -0.113, "mean_absolute_difference_as_percent_of_the_mean_size": 97.1, "mean_absolute_difference_in_changes_between_members_as_percent_of_their_mean_size": 34.6}, "optB88-vdW against rev-vdW-DF2": {"on_each_member's_sign": {"agree": 2, "disagree": 0, "too_close_to_tell": 1}, "on_each_pair's_order": {"agree": 3, "disagree": 0}, "mean_difference": 0.12, "mean_absolute_difference_as_percent_of_the_mean_size": 102.9, "mean_absolute_difference_in_changes_between_members_as_percent_of_their_mean_size": 23.1}, "RPBE against rev-vdW-DF2": {"on_each_member's_sign": {"agree": 2, "disagree": 1}, "on_each_pair's_order": {"agree": 3, "disagree": 0}, "mean_difference": 0.26, "mean_absolute_difference_as_percent_of_the_mean_size": 222.9, "mean_absolute_difference_in_changes_between_members_as_percent_of_their_mean_size": 23.1}}}, {"quantity": "the barrier, as the rise from the reactants to the highest of them, the top and the products, in eV", "methods_and_checks": ["Plane-wave PAW DFT. rev-vdW-DF2 made the structures and vibrations, from starts that learned potentials proposed, and r²SCAN+rVV10, optB88-vdW and RPBE are single points on those structures. optB88-vdW is close kin to rev-vdW-DF2, so their agreement shows little, and RPBE has no dispersion, so it binds large fragments too weakly. A star marks what is adsorbed. Each fragment is alone in its cell on a clean face, where a film that grows is crowded and rough. Energies are electronic, with no zero-point energy unless they say so. Against 15 barriers of small molecules on Ru, Rh, Ir and NiAl, derived from measurements (three are those of functionals that match molecular beams, one of them RPBE), the mean absolute error was 0.41 eV (46% of the mean size) in rev-vdW-DF2, 0.50 (55%) in r²SCAN+rVV10, 0.35 (39%) in optB88-vdW and 0.16 (18%) in RPBE. On average rev-vdW-DF2 put the 7 from the gas 0.56 eV (77%) too low, the 5 splittings on the surface 0.29 eV (31%) too low and the 3 recombinations 0.28 eV (22%) too high. In rev-vdW-DF2, 29 differences between them of over 0.2 eV (0.87 on average) were 58% off, and 86% had the right sign. So rev-vdW-DF2 missed our pass mark (0.2 eV and 25%, with differences under 50% off and 85% right in sign). RPBE met it. Trends between faces are barely tested. No measured case had a halogen, a precursor or a large ligand, or was on Mo or a silicide."], "members": [{"member": "Ru(0001)", "rev-vdW-DF2": 0.78, "r²SCAN+rVV10": 0.73, "optB88-vdW": 0.88, "RPBE": 0.99}, {"member": "Ru(10-11)", "rev-vdW-DF2": 0.85, "r²SCAN+rVV10": 0.86, "optB88-vdW": 0.93, "RPBE": 0.97}, {"member": "RuAl(110)", "rev-vdW-DF2": 0.97, "r²SCAN+rVV10": 0.87, "optB88-vdW": 1.14, "RPBE": 1.25}], "agreement": {"margin": 0.05, "all methods but RPBE": {"on_each_member's_sign": {"agree": 3, "disagree": 0}, "on_each_pair's_order": {"agree": 1, "disagree": 0, "too_close_to_tell": 2}}, "all methods": {"on_each_member's_sign": {"agree": 3, "disagree": 0}, "on_each_pair's_order": {"agree": 1, "disagree": 0, "too_close_to_tell": 2}}, "r²SCAN+rVV10 against rev-vdW-DF2": {"on_each_member's_sign": {"agree": 3, "disagree": 0}, "on_each_pair's_order": {"agree": 2, "disagree": 0, "too_close_to_tell": 1}, "mean_difference": -0.0467, "mean_absolute_difference_as_percent_of_the_mean_size": 6.2, "mean_absolute_difference_in_changes_between_members_as_percent_of_their_mean_size": 57.9}, "optB88-vdW against rev-vdW-DF2": {"on_each_member's_sign": {"agree": 3, "disagree": 0}, "on_each_pair's_order": {"agree": 2, "disagree": 0, "too_close_to_tell": 1}, "mean_difference": 0.117, "mean_absolute_difference_as_percent_of_the_mean_size": 13.5, "mean_absolute_difference_in_changes_between_members_as_percent_of_their_mean_size": 47.4}, "RPBE against rev-vdW-DF2": {"on_each_member's_sign": {"agree": 3, "disagree": 0}, "on_each_pair's_order": {"agree": 2, "disagree": 0, "too_close_to_tell": 1}, "mean_difference": 0.203, "mean_absolute_difference_as_percent_of_the_mean_size": 23.5, "mean_absolute_difference_in_changes_between_members_as_percent_of_their_mean_size": 84.2}}}]}